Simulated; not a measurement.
{"material": "amorphous Si₈₈Al₇Ca₅ oxynitride with 51% N", "family": "silicate glasses and oxynitrides", "design": {"base": "Si", "second": "Ca", "second_percent": 5, "third": "Al", "third_percent": 7, "fourth": null, "fourth_percent": 0, "nitrogen": 51}, "nominal_atomic_percent": {"Al": 2.77, "Ca": 1.98, "N": 30.81, "O": 29.6, "Si": 34.84}, "method": "One cell of this glass, which learned potentials quenched from the melt and DFT then relaxed. One cell's values scatter about the glass's. Springs kept the hot anions from pairing. So fast a quench leaves more disorder than a real glass has, and the composition may really crystallise or unmix. VASP then calculated the cells in r²SCAN+rVV10 at one k-point, without spin. A cell counts as relaxed if no force is over 0.15 eV/Å. A learned potential proposes how the ions follow a strain or a field, and directions in which it slides are pinned. That can leave one cell's modulus a fifth too high. The moduli are Voigt's averages, an upper bound. Neighbours are counted within 1.32 times the cation's usual distance to its three nearest anions, and their means are over the cations. The mean bond length averages each kind of bond's median. The formation energy is from the elements' crystals and molecules, whose runs had their own cutoff and k-meshes, with no correction. The electrons' responses are plain r²SCAN's. The spectrum is of independent electrons on a finer mesh, with the empty bands raised by HSE06's shift. Tauc's line is fitted where α is 30,000 to 200,000 per cm, and no gap is given where it ends well below the cells' lowest transitions. The index is at 633 nm, from ε∞ in a finite field, with that spectrum's dispersion.", "check_against_measurements": {"summary": "Against measurements on dense films and bulk glasses of oxides and oxynitrides, this method's mean error, and its root-mean-square error in a change, were: density 1% low and 5% (45 cases); Young's modulus 18% low and 21% (29 cases); index 1% high and 3% (34 cases); dielectric constant κ 3% low and 37% (76 cases); Tauc gap 13% low and 23% (31 cases, and 1 with no value). Over amorphous materials of all sorts, they were 1% high and 2% for 50 bond lengths, and 1% high and 13% for 53 coordination numbers. No formation energy or thermal conductivity was compared.", "properties": {"density": {"bar": "met", "least_change_taken_as_resolved": "12%"}, "Young's modulus": {"bar": "missed, with an error in a change of 21% (23% among films), against a bar of 11% and 64% for predicting no change", "least_change_taken_as_resolved": "26%"}, "refractive index": {"bar": "missed, with an error in a change of 4.1% among films, against a bar of 3.5% and 19% for predicting no change", "least_change_taken_as_resolved": "7%"}, "dielectric constant κ": {"bar": "missed, with an error in a change of 37% (45% among films), against a bar of 15% and 90% for predicting no change", "least_change_taken_as_resolved": "57%"}, "Tauc gap": {"bar": "missed, with an error in a change of 23%, against a bar of 9% and 39% for predicting no change", "least_change_taken_as_resolved": "26%"}, "mean bond length": {"bar": "missed, with an error in a change of 2.7% among films, against a bar of 2% and 22% for predicting no change", "least_change_taken_as_resolved": "4%"}, "mean coordination number": {"bar": "missed, with an error in a change of 13% (15% among films), against a bar of 10% and 69% for predicting no change", "least_change_taken_as_resolved": "17%"}}}, "atoms_in_the_cell": {"Al": 2, "Ca": 2, "N": 30, "O": 28, "Si": 34}, "density_g_per_cm3": 2.885, "youngs_modulus_gpa": 159.568, "mean_coordination": 4.132, "mean_bond_length_angstrom": 1.776, "formation_energy_ev_per_atom": -1.927, "static_dielectric_constant": 7.804, "refractive_index": 1.813, "tauc_gap_ev": 5.018, "bulk_modulus_gpa": 108.665, "shear_modulus_gpa": 63.56, "electronic_dielectric_constant": 3.216, "hse06_gap_between_levels_at_gamma_ev": 4.087, "failures": [], "structure_from_the_learned_potential": {"cubic_cell_side_angstrom": 10.435, "positions_angstrom": {"Al": [[4.565, 9.531, 0.013], [9.23, 9.958, 5.595]], "Ca": [[0.797, 8.803, 9.391], [7.165, 7.474, 4.934]], "N": [[5.267, 4.673, 5.683], [4.826, 10.225, 4.163], [6.366, 2.183, 5.076], [1.006, 6.085, 1.04], [6.899, 7.123, 1.838], [6.861, 9.466, 0.199], [9.95, 0.413, 4.22], [6.344, 2.845, 7.837], [8.827, 2.82, 3.224], [5.127, 6.717, 3.751], [9.111, 5.477, 1.973], [4.927, 8.693, 8.838], [2.1, 2.029, 0.12], [4.53, 6.006, 0.892], [2.095, 9.507, 3.73], [4.366, 8.616, 1.688], [3.712, 3.055, 6.712], [0.735, 4.433, 3.257], [9.676, 2.913, 7.935], [2.521, 4.732, 9.553], [0.11, 0.716, 1.874], [2.05, 1.859, 3.484], [1.668, 1.35, 7.989], [10.242, 6.272, 9.187], [3.489, 8.67, 6.211], [7.204, 4.935, 3.836], [1.071, 2.995, 5.813], [4.653, 3.381, 0.012], [5.05, 0.632, 1.279], [8.455, 3.658, 5.973]], "O": [[2.76, 4.149, 1.687], [7.912, 4.813, 8.505], [8.687, 7.029, 7.274], [2.86, 4.422, 4.53], [4.979, 6.008, 8.713], [9.71, 0.147, 7.212], [2.988, 5.954, 6.738], [6.043, 7.753, 6.933], [0.99, 7.769, 7.274], [2.819, 0.727, 5.786], [7.367, 7.124, 9.427], [0.113, 7.8, 2.831], [10.21, 3.186, 0.91], [5.465, 0.016, 6.638], [10.429, 5.447, 6.306], [6.823, 4.504, 1.099], [4.318, 1.327, 8.943], [1.449, 7.233, 5.047], [9.218, 7.937, 0.68], [7.73, 0.682, 2.175], [2.483, 7.112, 9.523], [9.504, 8.184, 5.389], [7.469, 9.962, 5.106], [2.517, 6.72, 2.92], [10.23, 0.891, 9.72], [6.831, 1.723, 10.155], [4.98, 4.084, 2.832], [2.785, 9.951, 9.88]], "Si": [[0.462, 1.734, 0.576], [7.474, 5.513, 2.205], [3.28, 9.894, 4.951], [2.322, 2.039, 6.573], [5.895, 7.331, 8.542], [9.151, 1.107, 2.872], [10.139, 3.808, 6.434], [4.654, 10.04, 2.499], [3.727, 6.011, 9.783], [1.262, 5.884, 9.825], [1.057, 0.548, 3.375], [2.733, 1.034, 9.314], [2.928, 3.484, 0.211], [6.136, 0.456, 5.176], [2.358, 7.401, 6.383], [7.719, 3.351, 4.463], [9.824, 3.94, 2.332], [7.569, 8.052, 0.556], [5.203, 4.415, 1.246], [5.552, 2.367, 9.355], [1.872, 5.345, 2.313], [1.673, 3.294, 4.169], [6.727, 0.546, 0.878], [10.354, 1.345, 8.124], [8.709, 6.194, 8.671], [1.561, 7.876, 3.554], [4.897, 9.019, 7.17], [10.041, 6.835, 1.606], [7.993, 3.421, 7.651], [5.477, 5.116, 4.035], [10.117, 7.073, 6.425], [5.448, 3.059, 6.347], [3.568, 4.631, 5.971], [5.081, 7.144, 2.119]]}}, "structure_relaxed_by_dft": {"cubic_cell_side_angstrom": 10.405, "positions_angstrom": {"Al": [[4.558, 9.512, 0.002], [9.198, 9.927, 5.588]], "Ca": [[0.772, 8.789, 9.376], [7.157, 7.46, 4.904]], "N": [[5.251, 4.668, 5.675], [4.819, 10.19, 4.151], [6.342, 2.185, 5.054], [1.017, 6.084, 1.025], [6.877, 7.124, 1.833], [6.846, 9.459, 0.177], [9.932, 0.416, 4.223], [6.323, 2.816, 7.811], [8.798, 2.814, 3.208], [5.106, 6.71, 3.739], [9.089, 5.468, 1.95], [4.918, 8.656, 8.812], [2.094, 2.012, 0.128], [4.515, 5.992, 0.877], [2.099, 9.481, 3.714], [4.344, 8.604, 1.675], [3.694, 3.051, 6.706], [0.736, 4.412, 3.233], [9.646, 2.891, 7.919], [2.515, 4.708, 9.514], [0.117, 0.719, 1.883], [2.075, 1.849, 3.482], [1.658, 1.339, 7.973], [10.203, 6.251, 9.153], [3.482, 8.641, 6.193], [7.189, 4.937, 3.828], [1.064, 2.971, 5.79], [4.64, 3.365, 0.008], [5.03, 0.651, 1.277], [8.429, 3.636, 5.956]], "O": [[2.758, 4.14, 1.678], [7.867, 4.785, 8.49], [8.634, 6.977, 7.237], [2.848, 4.429, 4.529], [4.977, 5.965, 8.67], [9.673, 0.121, 7.208], [2.964, 5.937, 6.745], [6.031, 7.724, 6.893], [0.968, 7.757, 7.267], [2.836, 0.722, 5.788], [7.344, 7.107, 9.399], [0.114, 7.78, 2.826], [10.166, 3.176, 0.883], [5.46, 0.021, 6.624], [10.4, 5.421, 6.272], [6.807, 4.497, 1.098], [4.311, 1.301, 8.924], [1.436, 7.215, 5.045], [9.201, 7.935, 0.668], [7.701, 0.665, 2.193], [2.477, 7.094, 9.466], [9.468, 8.159, 5.374], [7.451, 9.935, 5.084], [2.524, 6.699, 2.922], [10.202, 0.861, 9.701], [6.831, 1.737, 10.135], [4.967, 4.077, 2.83], [2.765, 9.905, 9.865]], "Si": [[0.46, 1.722, 0.576], [7.457, 5.515, 2.195], [3.279, 9.866, 4.938], [2.313, 2.028, 6.561], [5.881, 7.298, 8.503], [9.125, 1.099, 2.875], [10.111, 3.784, 6.415], [4.621, 10.027, 2.489], [3.721, 5.989, 9.739], [1.26, 5.867, 9.776], [1.063, 0.552, 3.376], [2.722, 1.015, 9.292], [2.919, 3.466, 0.208], [6.118, 0.461, 5.156], [2.343, 7.386, 6.386], [7.694, 3.353, 4.444], [9.79, 3.928, 2.309], [7.551, 8.052, 0.557], [5.186, 4.402, 1.239], [5.543, 2.356, 9.328], [1.867, 5.337, 2.301], [1.68, 3.288, 4.152], [6.705, 0.558, 0.883], [10.319, 1.327, 8.107], [8.668, 6.162, 8.649], [1.561, 7.852, 3.551], [4.889, 8.995, 7.151], [10.02, 6.826, 1.591], [7.968, 3.395, 7.633], [5.461, 5.113, 4.031], [10.079, 7.042, 6.408], [5.426, 3.05, 6.326], [3.559, 4.627, 5.973], [5.05, 7.135, 2.109]]}}, "run_times": ["melt and quench on the learned potential PET-MAD-S 1.6 (with VASP's single points, to correct its pressure), 6 runs (96 to 101 atoms): 5,523 to 5,953 s each on 4 vCPUs (AMD EPYC).", "r²SCAN+rVV10 relaxation in VASP, 6 runs (96 to 101 atoms): 192 to 388 s each on 16 vCPUs (AMD EPYC, Intel Xeon).", "r²SCAN response to a field in VASP, 4 runs (96 to 101 atoms): 364 to 616 s each on 16 vCPUs (AMD EPYC, Intel Xeon).", "r²SCAN+rVV10 force constants in VASP, 4 runs (96 to 101 atoms): 305 to 610 s each on 16 vCPUs (AMD EPYC, Intel Xeon).", "r²SCAN+rVV10 elastic constants in VASP, 6 runs (96 to 101 atoms): 335 to 1,183 s each on 16 vCPUs (AMD EPYC, Intel Xeon).", "HSE06 levels in VASP, 4 runs (96 to 101 atoms): 78 to 109 s each on 16 vCPUs (Intel Xeon).", "r²SCAN optical spectrum in VASP, 4 runs (96 to 101 atoms): 485 to 805 s each on 16 vCPUs (AMD EPYC, Intel Xeon)."]}